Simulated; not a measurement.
{"formula": "Sc4CoCu2Ga", "space_group": "R-3m", "property": "magnetic moments under pressure", "method": {"name": "r²SCAN, from cells of slightly less and more volume with the shape and atoms relaxed, at 0 K", "program": "dft", "known_error": "In our tests of r²SCAN on three strongly magnetic metals, the net moment's fall with pressure was within 12% of the measured one in two of them, but three times too small in YFe₂, and in 29 crystals whose d ln m/d ln V was 1 or more, another meta-GGA found no magnetic order in half, and typically differed by a factor of two in the rest."}, "notes": ["The remaining notes are on the crystal's structure and ground state.", "r²SCAN puts the magnetic metals Cr, Fe and Co too low in energy beside many of their compounds, so one that has been made can seem unstable, most of all where that element is among its competing phases.", "r²SCAN can give a metal moments that are too large, or that the real one lacks, and can choose the wrong order."], "values": {"log_moment_slope_with_log_volume": 2.31, "hydrostatic_bulk_modulus_GPa": 89.8}, "structure": {"cell": {"a": 4.583, "c": 22.544}, "sites": [["Sc", "6c", 0, 0, 0.1198], ["Sc", "6c", 0, 0, 0.3708], ["Co", "3a", 0, 0, 0], ["Cu", "6c", 0, 0, 0.2493], ["Ga", "3b", 0, 0, 0.5]], "relaxed_in": "r²SCAN", "starting_structure": "a calculated one from the Alexandria database"}, "ground_state": {"method": "r²SCAN", "program": "dft", "energy_above_hull_meV_per_atom": 22, "magnetic_order": "ferrimagnetic"}, "notes_on_the_results": {"notes": ["With 2% less and more volume (steps of 0.02 in ln V), and the shape and atoms relaxed, in the same magnetic order, the pressure changes by +1.87 and −1.72 GPa, which is a bulk modulus of 89.8 GPa. Each 1% of volume changes a by 0.32% and c by 0.37%.", "The integral of the spin density's size, which is 0.33 μB per atom, changes by −4.84% when squeezed and by +4.41% when stretched, so d ln m/d ln V is 2.31. The net moment changes by −0.012 and +0.010 μB per formula unit."]}, "run_times": {"this_property": ["r²SCAN relaxation in a fixed cell, 5 runs (8 atoms, 864 k-points, spin-polarised): from 12 s (2 steps) to 30 s (3 steps) on 16 vCPUs (AMD EPYC), summing to 1.8 min."]}}